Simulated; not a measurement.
{"capacitor": "A film of wurtzite Al₀.₈₆B₀.₁₄N (0001), 8 cation planes thick, at the polar bulk's lattice, between N-ended TaN(111) electrodes", "model": "It's a periodic stack at 0 K, which starts as one domain with abrupt, coherent interfaces, though the search may move their outermost anions. One slab of the electrode joins the film's top to the next image's bottom, which shorts the capacitor. The cell's area is 55.8 Å², each plane has 7 of the film's cations, and the electrodes are strained onto it. The alloy is one ordered arrangement, with the same composition in every layer, and its rarer cations in zigzag chains of neighbours across the film, so its gap can differ from a random alloy's. Unless a change is named, the film starts stoichiometric, in whole bilayers. Polarisation is counted from the flat, layered form's, so it points to the metal-polar face.", "method": "Plane-wave PAW DFT in VASP 6.6.1 at 520 eV, with 4 irreducible k-points, Gaussian smearing of 0.15 eV and no spin. For each face the learned potential PET-MAD proposed structures, from a basin-hopping search of the registry and the outermost atoms' places, at one orientation of the electrode. Where it found several low ones, they were ranked by three DFT steps each, in a film of 6 cation planes whose middle was held as in the bulk. The whole stack's atoms and its third cell vector were then relaxed in r²SCAN+rVV10, with PET-MAD proposing the steps. Every other method is a single point on that structure. A barrier is the distance from the Fermi level to the film's band edge, extrapolated to its outermost cations along the straight line of the electrostatic potential at its middle's atoms, whose slope is the field. In a polar (001) fluorite that line is fitted with a tail from each face, which falls to 31% a plane, so its field is the one that the middle would have without the faces' distortions. r²SCAN+rVV10's edges are those of a crystal that repeats the film's middle, on a Γ-centred mesh and without spin–orbit coupling. Each other method's edges are those, moved by its difference from r²SCAN+rVV10 in the bulk. r²SCAN+rVV10, PBEsol, LDA and RPBE, whose gaps are too small, are each self-consistent in the whole stack, as is TASK, whose gap is wider. The values with HSE06's edges keep r²SCAN+rVV10's potential and Fermi level in the stack. The polarisation is the Berry phase of the crystal that repeats the middle, and the displacement field adds the electrons' response to the film's field, by PBEsol's optical permittivity. A layer's offset is null where it lacks a fifth or more of the bulk's anions. A contact is a pair within 1.2 times the sum of its covalent radii, and isn't a bond where anions lie between two metals.", "known_errors": "These ideal interfaces miss our marks against measured ones, which are rough, oxidised and full of defects. Our 52 barriers with HSE06's edges are a mean of 0.6 eV (28%) off, counting three that we couldn't calculate as wholly wrong, and their changes between electrodes 0.47 eV (94%), with 71% of signs right. In GaN the Fermi level always came out too near the valence band, by up to 1.2 eV. In our own tests, HSE06 in the whole stack differed from its edges alone by a mean of 0.15 eV, and by up to 0.7 (25%). An electrode twice as thick moved two stacks' barriers by up to 0.07 eV (3%), and Quantum ESPRESSO matched VASP's PBEsol barriers to a mean of 0.01 eV (under 1%). The barriers' changes on switching also miss our mark. Eight are a mean of 0.7 eV (130%) from measured ones, which is worse than guessing no change. SrRuO₃'s screening length on BaTiO₃ is 2.1 and 3.4 times two measured ones. An electrode twice as thick moved two stacks' changes by 0.05 eV (14 and 10%). Faces of nearly the same energy can have very different barriers, and the search can miss a lower one. Between HfO₂, Hf₀.₅Zr₀.₅O₂ and ZrO₂ on one electrode, beyond the usual shift between those films, 30% of the barriers differed by over 0.25 eV (14% of their mean), and the worst by 2.5 eV, which can reverse the change on switching. So such a difference may come from the face that was found, and not from the film or electrode.", "numerical_checks": "The relaxation took 6 DFT points, and left a largest force of 0.022 eV/Å. A single point with spin ended with no moment over 0.05 µB. A finer k-mesh moves PBEsol's barriers by up to 0.004 eV (0.1% of its gap), and the voltage across the film from 0.602 to 0.599 V (by 1%).", "doubts": ["Some of these results are doubtful; see the notes after them."], "the_film's_bulk": {"lattice": "stress-free", "atoms_in_its_cell": 28, "that_cell's_r²SCAN+rVV10_edges_A": [8.015, 8.035, 4.827], "angles_deg": [90.0, 90.0, 120.0], "gaps_eV": {"r²SCAN+rVV10": 5.15, "PBEsol": 4.47, "LDA": 4.57, "RPBE": 4.58, "TASK": 6.17, "HSE06": 5.92}, "the_polar_phase's_r²SCAN+rVV10_polarisation_across_the_film_uC_per_cm2": 138.1, "its_PBEsol_optical_permittivity": 4.79}, "the_electrodes": {"crystal": "rock-salt TaN", "face": "N-ended TaN(111)", "r²SCAN+rVV10_bulk_a_b_c_A": [4.387, 4.387, 4.387], "principal_strains_to_fit_the_film_percent": [-2.1, -2.4], "atomic_planes": 7, "atoms_in_its_first_plane": {"N": 7}}, "on_switching": {"about": "The downward state is the upward one inverted. Each polarity has its own lowest interfaces, so these include any change in their bonding or registry, which a real electrode may not follow. The effective screening length is ε₀ times the barrier's change over the displacement field's, and is negative where that bonding outweighs the imperfect screening.", "either_electrode": {"electron_barrier_with_the_polarisation_pointing_away_less_towards_it_eV": {"r²SCAN+rVV10": -0.72, "PBEsol": -0.6, "LDA": -0.58, "RPBE": -0.61, "TASK": -0.91, "the_methods_agree_in_sign": "yes", "PBEsol_on_a_finer_k-mesh": -0.6}, "r²SCAN+rVV10_effective_screening_length_A": -0.022}}, "polarised_upwards": {"outcome": "It stays polar, with 102% of the bulk's polarisation across its middle.", "between_the_outermost_cation_planes_A": 16.95, "barriers_at_the_bottom_and_top_eV": {"HSE06's edges on r²SCAN+rVV10's line-up": {"for_electrons": [3.37, 4.09], "for_holes": [2.58, 1.86]}, "r²SCAN+rVV10": {"for_electrons": [3.25, 3.97], "for_holes": [1.93, 1.21]}, "PBEsol": {"for_electrons": [2.84, 3.44], "for_holes": [1.65, 1.05]}, "LDA": {"for_electrons": [2.97, 3.56], "for_holes": [1.63, 1.05]}, "RPBE": {"for_electrons": [2.89, 3.5], "for_holes": [1.72, 1.11]}, "TASK": {"for_electrons": [3.98, 4.88], "for_holes": [2.22, 1.32]}, "PBEsol_on_a_finer_k-mesh": {"for_electrons": [2.84, 3.44], "for_holes": [1.65, 1.06]}}, "upward_field_in_the_film_MV_per_cm": {"r²SCAN+rVV10": 4.2, "PBEsol": 3.6, "LDA": 3.4, "RPBE": 3.6, "TASK": 5.3}, "r²SCAN+rVV10_in_the_middle": {"upward_polarisation_of_its_structure_at_no_field_uC_per_cm2": 140.6, "upward_displacement_field_uC_per_cm2": 142.4, "strain_across_the_film_percent": 0.2}, "r²SCAN+rVV10_cation_planes_from_the_bottom": {"height_A": [0.0, 2.41, 4.83, 7.24, 9.66, 12.08, 14.5, 16.95], "cations'_offset_above_their_layer's_anions_A": [0.6, 0.56, 0.57, 0.57, 0.57, 0.57, 0.57, 0.6], "that_offset_in_the_bulk_A": [0.56, 0.56, 0.56, 0.56, 0.56, 0.56, 0.56, 0.56], "states_at_the_Fermi_level_per_eV_and_cation": [0.00037, 3.9e-05, 4.8e-06, 3.1e-06, 1.8e-05, 0.00013, 0.00097, 0.0044], "cations'_mean_Bader_charge_e": [2.36, 2.37, 2.36, 2.36, 2.36, 2.36, 2.36, 2.37]}, "r²SCAN+rVV10_interfaces": {"bottom": {"outermost_cations_to_the_electrode's_first_plane_A": 3.38, "that_plane's_buckling_A": 0.57, "outermost_non-metals'_heights_beyond_those_cations_A": {"N": [0.38, 0.51, 0.56, 0.58, 0.61, 0.67, 0.89]}, "contacts_from_the_film_to_the_electrode": [{"pair": "N–Ta", "per_nm2": 10.8, "shortest_and_mean_A": [1.97, 2.22]}, {"pair": "B–Ta", "per_nm2": 1.8, "shortest_and_mean_A": [2.56, 2.56]}, {"pair": "Al–Ta", "per_nm2": 16.1, "shortest_and_mean_A": [2.82, 3.25]}], "this_face_has_reacted": "The electrode took 1 of the film's N in each cell, against 7 of its cations in a plane.", "Bader_charge_of_the_electrode's_nearer_half_e_per_nm2": 4.01, "outermost_non-metals'_mean_Bader_charges_e": {"N": -2.18}, "search": "PET-MAD relaxed 192 structures, and DFT tried 4. In J/m² over the chosen one they had 0.00, 0.14, 0.08, 0.11 in r²SCAN+rVV10, roughly, and 0.00, 0.14, 0.20, 0.21 on PET-MAD."}, "top": {"outermost_cations_to_the_electrode's_first_plane_A": 1.87, "that_plane's_buckling_A": 0.13, "outermost_non-metals'_heights_beyond_those_cations_A": {"N": [-0.82, -0.64, -0.63, -0.53, -0.52, -0.52, -0.52]}, "contacts_from_the_film_to_the_electrode": [{"pair": "Al–N", "per_nm2": 10.8, "shortest_and_mean_A": [1.91, 1.96]}, {"pair": "Al–Ta", "per_nm2": 10.8, "shortest_and_mean_A": [3.11, 3.19]}], "Bader_charge_of_the_electrode's_nearer_half_e_per_nm2": -6.61, "outermost_non-metals'_mean_Bader_charges_e": {"N": -2.34}, "search": "PET-MAD relaxed 192 structures, and DFT tried 4. In J/m² over the chosen one they had 0.00, 0.26, 0.21, 0.50 in r²SCAN+rVV10, roughly, and 0.00, 0.15, 0.22, 0.24 on PET-MAD."}}, "r²SCAN+rVV10_structure": {"formula": "N84B8Al48Ta21", "cell_A": [[8.015, 0.0, 0.0], [-4.021, 6.956, 0.0], [-0.593, -0.214, 29.865]], "only_these_atoms_are_printed": "those from 0.7 Å inside the outermost cations' planes to 3.7 Å outside", "atoms_x_y_z_A": "N 4.03 0.17 -3.66; N 4.94 3.42 -3.58; N 2.53 5.47 -3.43; N -0.04 3.86 -3.35; N -2.96 6.36 -3.33; N 6.50 1.26 -3.21; N 2.48 2.26 -3.09; Ta 4.55 1.83 -2.62; Ta 1.64 3.91 -2.54; Ta 3.62 6.71 -2.05; N 3.30 5.15 -0.89; N 4.12 2.21 -0.67; N 1.24 3.34 -0.61; N 0.56 6.33 -0.58; N 1.42 0.28 -0.56; N -1.70 4.27 -0.51; N 7.14 1.09 -0.38; Al 4.59 3.99 -0.15; Al -1.22 5.97 -0.13; Al -0.53 2.98 -0.10; Al 2.31 1.89 -0.09; Al 1.69 5.04 0.04; Al 5.29 0.90 0.09; B 0.27 0.42 0.33; N 2.18 1.83 16.31; N -1.25 6.24 16.32; B 1.74 0.38 16.39; N 1.75 5.03 16.42; N -0.58 3.10 16.43; N 5.29 1.06 16.44; N 4.57 3.95 16.44; Al 3.51 5.34 17.00; Al 1.14 3.35 17.01; Al 0.61 6.40 17.03; Al 7.08 1.35 17.04; Al 3.97 2.25 17.08; Al -1.75 4.46 17.11; N -0.04 0.77 18.75; N 3.08 1.76 18.77; N -1.68 5.54 18.80; N 0.70 3.66 18.84; N 3.51 4.74 18.85; N 1.13 6.62 18.86; N 5.81 2.69 18.88; Ta 1.78 0.35 19.85; Ta 2.39 3.35 19.99; Ta -0.51 2.36 20.01; Ta 2.91 6.36 20.01; Ta 0.05 5.30 20.02; Ta 4.66 1.37 20.04; Ta 5.22 4.34 20.04"}}, "notes_on_the_results": {"doubts": ["In this stack, the bottom electrode's planes 1 and 2, counted from the film, rearranged, with atoms up to 1.5 Å (rms) from its crystal's sites.", "In this stack, the top electrode's plane 1, counted from the film, slid over the next by 1.7 Å, out of its crystal's stacking.", "In this stack, the bottom face reacted in the search and isn't abrupt, as the electrode took 1 of the film's N in each cell, against 7 of its cations in a plane."]}, "run_times": ["r²SCAN+rVV10 relaxation of the film's bulk crystal in VASP (28 atoms): 6,604 s on 32 vCPUs (AMD EPYC).", "r²SCAN+rVV10, PBEsol, LDA, RPBE, TASK band edges of the film's bulk crystal in VASP (28 atoms): 261 s on 32 vCPUs (Intel Xeon).", "HSE06 band edges of the film's bulk crystal in VASP (28 atoms): 4,354 s on 32 vCPUs (AMD EPYC).", "r²SCAN+rVV10 Berry phases and PBEsol optical permittivity of the film's bulk crystal in VASP (28 atoms): 1,156 s on 32 vCPUs (AMD EPYC).", "r²SCAN+rVV10 relaxation of an electrode's bulk crystal in VASP (8 atoms): 528 s on 16 vCPUs (AMD EPYC).", "search for an interface's structure with the learned potential PET-MAD, 2 runs (105 atoms): 581 to 677 s each on 32 vCPUs (AMD EPYC).", "first relaxation of a capacitor with the learned potential PET-MAD, 8 runs (133 to 161 atoms): 13 to 31 s each on 8 vCPUs (AMD EPYC, Intel Xeon).", "r²SCAN+rVV10 relaxation of a capacitor in VASP, with steps from PET-MAD, 8 runs (133 to 161 atoms): 1,331 to 2,702 s each on 32 vCPUs (AMD EPYC, Intel Xeon).", "r²SCAN+rVV10 single point of a capacitor in VASP, with Bader charges by critic2 (161 atoms): 1,107 s on 32 vCPUs (AMD EPYC).", "PBEsol, LDA, RPBE single points of a capacitor in VASP (161 atoms): 828 s on 32 vCPUs (Intel Xeon).", "PBEsol single point of a capacitor in VASP (161 atoms): 947 s on 32 vCPUs (AMD EPYC).", "r²SCAN+rVV10 single point of a capacitor with spin in VASP (161 atoms): 1,904 s on 32 vCPUs (Intel Xeon).", "TASK single point of a capacitor in VASP (161 atoms): 961 s on 32 vCPUs (AMD EPYC).", "r²SCAN+rVV10 band edges and Berry phase of a crystal that repeats the film's middle in VASP (28 atoms): 187 s on 32 vCPUs (Intel Xeon)."]}